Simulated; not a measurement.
{"formula": "AcH2Br", "space_group": "P-3m1", "property": "effective masses", "method": {"name": "r²SCAN+rVV10 without spin–orbit coupling or phonons, as the bare bands' conductivity masses, averaged over each edge's carriers at 300 K", "program": "The DFT code and BoltzTraP2 26.3.1", "known_error": "In our tests against HSE06 with spin–orbit coupling, r²SCAN's mean masses were 8% off for the electrons of 12 semiconductors and 13% off for the holes of nine, which were mostly too light."}, "notes": ["A carrier's mass is the harmonic mean over directions.", "The distance to the next band is the least at one k-point, among the states within 0.1 eV of the edge.", "Values are capped at 50 mₑ. A heavier mass is only rough, and the interpolation's noise can make it far too light.", "The remaining notes are on the crystal's structure and ground state.", "The gap in r²SCAN+rVV10 is typically 20 to 30% too narrow, by our tests."], "structure": {"cell": {"a": 4.219, "c": 10.735}, "sites": [["Ac", "2d", "1/3", "2/3", 0.1682], ["H", "2c", 0, 0, 0.1456], ["H", "2d", "1/3", "2/3", 0.9344], ["Br", "2d", "1/3", "2/3", 0.6432]], "relaxed_in": "r²SCAN+rVV10", "starting_structure": "a calculated one from the Alexandria database"}, "values": {"electron_mass_mₑ": 1.2, "electron_masses_by_direction_mₑ": {"in the ab plane": 1.0, "along c": 1.9}, "electron_density_of_states_mass_mₑ": 1.8, "effective_density_of_conduction_states_at_300_K_per_cm3": 6.1e+19, "conduction_bottom_at": "K", "distance_to_the_next_conduction_band_eV": 1.57, "hole_mass_mₑ": 0.71, "hole_masses_by_direction_mₑ": {"in the ab plane": 0.47, "along c": "over 50"}, "hole_density_of_states_mass_mₑ": 1.5, "effective_density_of_valence_states_at_300_K_per_cm3": 4.5e+19, "valence_top_at": "A", "distance_to_the_next_valence_band_eV": 0.85}, "ground_state": {"method": "r²SCAN+rVV10", "program": "dft", "energy_above_hull_meV_per_atom": 0, "magnetic_order": "none"}, "notes_on_the_results": {"notes": ["Holes, whose edge lies at A: 0.47 mₑ in the ab plane and 2000 along c, with a harmonic mean of 0.71. Their density-of-states mass, with all bands and valleys, is 1.48 mₑ. At the edge's own wavevector, the next band lies 0.90 eV lower. Among the states within 0.1 eV of the edge, that vertical distance falls to about 0.85 eV."]}, "run_times": {"this_property": ["r²SCAN+rVV10 single point with band energies (8 atoms, 72 k-points, bands at 50 k-points): 13 s on 4 vCPUs (AMD EPYC).", "r²SCAN+rVV10 single point with band energies, 4 runs (8 atoms, 72 k-points): from 8 s (bands at 167 k-points) to 12 s (bands at 320 k-points) on 16 vCPUs, summing to 38 s.", "BoltzTraP2, band interpolation and Boltzmann transport (8 atoms, 2 bands, 389 irreducible k-points): 5 s on 4 vCPUs (Intel Xeon).", "Together these used 11 vCPU-minutes."]}}